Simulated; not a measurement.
{"series": "Core levels after a step on β-Si₃N₄(0001) with 6.0 NH₂ and 6.0 NH per nm²: M(NMe₂)₄ binds at N–H and loses NMe₂ as HNMe₂", "what_changes": "the central atom M", "about": "These values are gathered from the members' own records, and the series may have further members that aren't given here. A pair of members is compared in the methods that have both. The methods disagree on it if two put it in opposite orders, each by more than any stated margin, and it's otherwise too close to tell if one is within that margin. Signs are counted likewise. A percentage is null where the mean size is within the margin. Agreement between methods doesn't show that they're right.", "quantities": [{"quantity": "N 1s binding energy from the clean face's vacuum level, in eV", "methods_and_checks": ["Plane-wave PAW DFT in VASP 6.6.1, as the difference of total energies with and without a core hole, corrected on a surface for the hole's periodic images. Each functional takes the same structure, which r²SCAN+rVV10 in our DFT code relaxed, mostly from a learned potential's proposal. Each element's binding energies are tied to one measured line, so the functionals' agreement on their size shows little, and it's their changes between members that test them. The runs have a frozen core, and on our test molecules r²SCAN's 2p shifts of Al, Si, P and S were on average 6 to 7% larger than all-electron PySCF's, by up to 0.6 eV, and some metals' were off by as large a share or more. A small shift whose initial- and final-state parts nearly cancel can be off by a larger one. A member with unlike atoms of an element gives the sort that its note names. Unless the quantity names an element, that atom can be of another element from one member to the next, as the one that binds comes first. Outside metals each face has its own zero, its vacuum level, so a change of binding energy between faces includes that of their potentials, and spectra wouldn't show it as it stands. Members can differ in their site and coverage, and their own records have the known errors."], "members": [{"member": "Sn", "note": "1s of N in C6H18N3Sn, bonded to 2 C and Sn; its sort is unchecked against measurements", "r²SCAN": 402.4, "HSE06": 402.47, "PBEsol": 402.54}, {"member": "Ti", "note": "1s of N in C6H18N3Ti, bonded to 2 C and Ti; its sort is unchecked against measurements", "r²SCAN": 402.05, "HSE06": 402.11, "PBEsol": 402.2}, {"member": "Zr", "note": "1s of N in C6H18N3Zr, bonded to 2 C and Zr; its sort is unchecked against measurements", "r²SCAN": 401.21, "HSE06": 401.24, "PBEsol": 401.39}], "agreement": {"margin": 0.1, "all methods": {"on_each_member's_sign": {"agree": 3, "disagree": 0}, "on_each_pair's_order": {"agree": 3, "disagree": 0}}, "HSE06 against r²SCAN": {"on_each_member's_sign": {"agree": 3, "disagree": 0}, "on_each_pair's_order": {"agree": 3, "disagree": 0}, "mean_difference": 0.0533, "mean_absolute_difference_as_percent_of_the_mean_size": 0.0, "mean_absolute_difference_in_changes_between_members_as_percent_of_their_mean_size": 3.4}, "PBEsol against r²SCAN": {"on_each_member's_sign": {"agree": 3, "disagree": 0}, "on_each_pair's_order": {"agree": 3, "disagree": 0}, "mean_difference": 0.157, "mean_absolute_difference_as_percent_of_the_mean_size": 0.0, "mean_absolute_difference_in_changes_between_members_as_percent_of_their_mean_size": 3.4}}}, {"quantity": "C 1s binding energy from the clean face's vacuum level, in eV", "methods_and_checks": ["Plane-wave PAW DFT in VASP 6.6.1, as the difference of total energies with and without a core hole, corrected on a surface for the hole's periodic images. Each functional takes the same structure, which r²SCAN+rVV10 in our DFT code relaxed, mostly from a learned potential's proposal. Each element's binding energies are tied to one measured line, so the functionals' agreement on their size shows little, and it's their changes between members that test them. The runs have a frozen core, and on our test molecules r²SCAN's 2p shifts of Al, Si, P and S were on average 6 to 7% larger than all-electron PySCF's, by up to 0.6 eV, and some metals' were off by as large a share or more. A small shift whose initial- and final-state parts nearly cancel can be off by a larger one. A member with unlike atoms of an element gives the sort that its note names. Unless the quantity names an element, that atom can be of another element from one member to the next, as the one that binds comes first. Outside metals each face has its own zero, its vacuum level, so a change of binding energy between faces includes that of their potentials, and spectra wouldn't show it as it stands. Members can differ in their site and coverage, and their own records have the known errors."], "members": [{"member": "Sn", "note": "1s of C in C6H18N3Sn, bonded to 3 H and N; its sort is unchecked against measurements", "r²SCAN": 290.01, "HSE06": 290.05, "PBEsol": 289.96}, {"member": "Ti", "note": "1s of C in C6H18N3Ti, bonded to 3 H and N; its sort is unchecked against measurements", "r²SCAN": 289.93, "HSE06": 289.95, "PBEsol": 289.89}, {"member": "Zr", "note": "1s of C in C6H18N3Zr, bonded to 3 H and N; its sort is unchecked against measurements", "r²SCAN": 289.17, "HSE06": 289.18, "PBEsol": 289.16}], "agreement": {"margin": 0.1, "all methods": {"on_each_member's_sign": {"agree": 3, "disagree": 0}, "on_each_pair's_order": {"agree": 2, "disagree": 0, "too_close_to_tell": 1}}, "HSE06 against r²SCAN": {"on_each_member's_sign": {"agree": 3, "disagree": 0}, "on_each_pair's_order": {"agree": 2, "disagree": 0, "too_close_to_tell": 1}, "mean_difference": 0.0233, "mean_absolute_difference_as_percent_of_the_mean_size": 0.0, "mean_absolute_difference_in_changes_between_members_as_percent_of_their_mean_size": 3.6}, "PBEsol against r²SCAN": {"on_each_member's_sign": {"agree": 3, "disagree": 0}, "on_each_pair's_order": {"agree": 2, "disagree": 0, "too_close_to_tell": 1}, "mean_difference": -0.0333, "mean_absolute_difference_as_percent_of_the_mean_size": 0.0, "mean_absolute_difference_in_changes_between_members_as_percent_of_their_mean_size": 4.8}}}, {"quantity": "shift from the substrate's own line, of a surface atom that the species has changed, in eV", "methods_and_checks": ["Plane-wave PAW DFT in VASP 6.6.1, as the difference of total energies with and without a core hole, corrected on a surface for the hole's periodic images. Each functional takes the same structure, which r²SCAN+rVV10 in our DFT code relaxed, mostly from a learned potential's proposal. Each element's binding energies are tied to one measured line, so the functionals' agreement on their size shows little, and it's their changes between members that test them. The runs have a frozen core, and on our test molecules r²SCAN's 2p shifts of Al, Si, P and S were on average 6 to 7% larger than all-electron PySCF's, by up to 0.6 eV, and some metals' were off by as large a share or more. A small shift whose initial- and final-state parts nearly cancel can be off by a larger one. A member with unlike atoms of an element gives the sort that its note names. Unless the quantity names an element, that atom can be of another element from one member to the next, as the one that binds comes first. Outside metals each face has its own zero, its vacuum level, so a change of binding energy between faces includes that of their potentials, and spectra wouldn't show it as it stands. Members can differ in their site and coverage, and their own records have the known errors."], "members": [{"member": "Sn", "note": "1s of surface N bonded to H and Si, and to Sn of the species; its sort is unchecked against measurements", "r²SCAN": 0.74, "HSE06": 0.78, "PBEsol": 0.72}, {"member": "Ti", "note": "1s of surface N bonded to H and Si, and to Ti of the species; its sort is unchecked against measurements", "r²SCAN": 0.13, "HSE06": 0.14, "PBEsol": 0.09}, {"member": "Zr", "note": "1s of surface N bonded to H and Si, and to Zr of the species; its sort is unchecked against measurements", "r²SCAN": -0.3, "HSE06": -0.27, "PBEsol": -0.28}], "agreement": {"margin": 0.1, "all methods": {"on_each_member's_sign": {"agree": 2, "disagree": 0, "too_close_to_tell": 1}, "on_each_pair's_order": {"agree": 3, "disagree": 0}}, "HSE06 against r²SCAN": {"on_each_member's_sign": {"agree": 3, "disagree": 0}, "on_each_pair's_order": {"agree": 3, "disagree": 0}, "mean_difference": 0.0267, "mean_absolute_difference_as_percent_of_the_mean_size": 6.8, "mean_absolute_difference_in_changes_between_members_as_percent_of_their_mean_size": 2.9}, "PBEsol against r²SCAN": {"on_each_member's_sign": {"agree": 2, "disagree": 0, "too_close_to_tell": 1}, "on_each_pair's_order": {"agree": 3, "disagree": 0}, "mean_difference": -0.0133, "mean_absolute_difference_as_percent_of_the_mean_size": 6.8, "mean_absolute_difference_in_changes_between_members_as_percent_of_their_mean_size": 5.8}}}]}